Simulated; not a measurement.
{"formula": "Be2SeS", "space_group": "I-42d", "property": "lattice thermal conductivity", "of": {"temperature_K": 600}, "method": {"name": "the phonons' Boltzmann equation with three-phonon, four-phonon and isotope scattering, and wave-like tunnelling between branches, on forces from r²SCAN", "program": "The DFT code, phono3py 4.13 and FourPhonon 1.3, with our own scripts for the force constants", "known_error": "In our test of r²SCAN near 300 K on 44 crystals that are bonded in three dimensions, it lay typically 13% above single crystals' measured values and 50% above polycrystals', and one in ten was off by a factor of 2."}, "notes": ["Se and S are ordered here on sites with like surroundings, over which a real sample may mix them at random. The conductivity is the ordered model's. Scattering by disorder is left out, so the disordered alloy's may be several times lower, above all where it mixes unlike masses.", "The conductivity is a mean over directions, for the perfect lattice as it is at 0 K, whether or not that survives to this temperature.", "The force constants were fitted to the forces in 140 randomly displaced supercells, with Born charges found by perturbation theory with r²SCAN.", "The strongest bonds set the cubic forces' share, which says little of a loosely held atom.", "The carriers' medians are weighted by the heat that each mode carries, and that of the free path needn't be the product of the other two. These medians follow whichever modes still carry the heat, so more scattering can raise them.", "Branches are counted from the lowest at each wavevector.", "The phonons' mesh has 1,210 wavevectors, and a listed mode's share of the heat is that of all its equivalent wavevectors together. The modes nearest Γ also stand for the longer waves that the mesh misses, so their shares, and those of the lowest frequencies, depend on the mesh.", "Tunnelling between branches is in the conductivity, and is left out of the shares of the heat and of the medians.", "The grains' walls are taken to scatter every phonon. The values by axis within one grain have the bulk crystal's tunnelling.", "Wavevectors q are in the reciprocal axes of the conventional cell.", "The remaining notes are on the crystal's structure and ground state.", "The gap in r²SCAN is typically 20 to 30% too narrow, by our tests."], "values": {"conductivity_W_per_m_K": 24, "conductivity_by_axis_W_per_m_K": {"a": 23, "b": 23, "c": 27}, "isotopically_pure_conductivity_W_per_m_K": 27, "conductivity_in_100_nm_grains_W_per_m_K": 11, "conductivity_by_axis_within_one_100_nm_grain_W_per_m_K": {"a": 11, "b": 11, "c": 12}, "frequency_below_which_heat_is_carried_in_100_nm_grains_cm-1": {"50%": 112, "90%": 229}, "percent_of_heat_by_the_lowest_three_branches_in_100_nm_grains": 70, "lattice_thermal_diffusivity_mm2_per_s": 10, "isochoric_heat_capacity_MJ_per_m3_K": 2.44, "heat_carriers": {"median_free_path_nm": 100, "median_speed_km_per_s": 3.7, "median_lifetime_ps": 29, "percent_of_heat_capacity_that_carries_half_the_heat": 0.95}, "frequency_below_which_heat_is_carried_cm-1": {"50%": 78, "90%": 163}, "percent_of_heat_by_frequency_cm-1": {"0 to 50": 29, "50 to 75": 19, "75 to 100": 15, "100 to 125": 16, "125 to 150": 8, "150 to 175": 5, "175 to 200": 1, "200 to 225": 2, "225 to 250": 2, "over 250": 3}, "percent_of_heat_by_branch": {"1": 38, "2": 25, "3": 22, "4": 3, "5": 3, "6": 2, "7 to 24": 7}, "modes_that_carry_the_most_heat": [{"branch": 3, "at": "q = (1/11, 0, 0)", "equivalent_wavevectors": 4, "frequency_cm-1": 40, "speed_km_per_s": 6.5, "lifetime_ps": 150, "percent_of_heat": 5.0}, {"branch": 1, "at": "q = (1/11, 0, 1/5)", "equivalent_wavevectors": 8, "frequency_cm-1": 33, "speed_km_per_s": 3.6, "lifetime_ps": 250, "percent_of_heat": 4.7}, {"branch": 2, "at": "q = (1/11, 1/11, 1/5)", "equivalent_wavevectors": 8, "frequency_cm-1": 43, "speed_km_per_s": 3.9, "lifetime_ps": 150, "percent_of_heat": 2.9}, {"branch": 3, "at": "q = (0, 0, 1/5)", "equivalent_wavevectors": 2, "frequency_cm-1": 44, "speed_km_per_s": 6.5, "lifetime_ps": 140, "percent_of_heat": 2.8}, {"branch": 3, "at": "q = (1/11, 0, 1/5)", "equivalent_wavevectors": 8, "frequency_cm-1": 64, "speed_km_per_s": 6.8, "lifetime_ps": 37, "percent_of_heat": 2.4}, {"branch": 2, "at": "q = (1/11, 0, 1/5)", "equivalent_wavevectors": 8, "frequency_cm-1": 44, "speed_km_per_s": 4.8, "lifetime_ps": 70, "percent_of_heat": 2.3}, {"branch": 1, "at": "q = (1/11, 1/11, 0)", "equivalent_wavevectors": 4, "frequency_cm-1": 31, "speed_km_per_s": 3.5, "lifetime_ps": 270, "percent_of_heat": 2.3}, {"branch": 1, "at": "q = (1/11, 1/11, 1/5)", "equivalent_wavevectors": 8, "frequency_cm-1": 42, "speed_km_per_s": 3.7, "lifetime_ps": 130, "percent_of_heat": 2.2}], "heat_capacity_weighted_anharmonic_linewidth_percent_of_frequency": 0.87, "cubic_forces_at_classical_thermal_displacements_percent_of_harmonic": 22, "four_phonon_percent_of_heat_carrying_phonons_scattering": 9, "tunnelling_percent_of_conductivity": 1}, "structure": {"cell": {"a": 5.015, "c": 10.022}, "sites": [["Be", "8d", 0.268, 0.25, 0.125], ["Se", "4a", 0, 0, 0], ["S", "4b", 0, 0, 0.5]], "relaxed_in": "r²SCAN", "starting_structure": "a calculated one from the Alexandria database"}, "ground_state": {"method": "r²SCAN", "program": "dft", "energy_above_hull_meV_per_atom": 10, "magnetic_order": "none"}, "notes_on_the_results": {"notes": ["The conductivity would be 11% higher without four-phonon scattering, and unchanged in the relaxation-time approximation.", "Our own correction for the longest sound waves, which phono3py's mesh samples poorly, gives 13% of the conductivity.", "By the fitted force constants, the lowest optical mode at Γ is 167 cm⁻¹, moving the atoms mostly perpendicular to c, with 88% of its kinetic energy on Se; and the lowest mode of the waves that double the cell, at q = (1/2, 0, 1/2), is 117 cm⁻¹, with 88% of its kinetic energy on Se.", "A separate calculation of its harmonic spectrum, by frozen waves, found no imaginary mode at its own wavevectors."]}, "run_times": {"this_property": ["Drawing of randomly displaced supercells: 2 s on 4 vCPUs (AMD EPYC).", "r²SCAN single point, 62 runs: from 5 s (32 atoms, 18 k-points) to 15 s (40 atoms, 12 k-points) on 16 vCPUs, summing to 9.1 min.", "r²SCAN single point, 82 runs: from 10 s (24 atoms, 18 k-points) to 21 s (24 atoms, 24 k-points) on 4 vCPUs (AMD EPYC), summing to 19 min.", "r²SCAN DFPT permittivity and Born charges with their ground state (8 atoms, 75 k-points, further k-points of its own for the field's response): 14 s on 4 vCPUs (AMD EPYC).", "phono3py and FourPhonon, phonon Boltzmann transport with three-phonon scattering and randomly sampled four-phonon processes, after a fit of force constants to given forces (8 atoms, 1,210 three-phonon q-points): 3.2 min on 16 vCPUs (Intel Xeon).", "Together these used 4.6 vCPU-hours."]}}